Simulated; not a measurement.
{"reaction": "Rh(acac)(cod) → Rh(acac) + cod", "what": "Loss of cod from (acetylacetonato)(1,5-cyclooctadiene)rhodium as a neutral molecule, in the gas", "ligands": {"acac": "acetylacetonato", "cod": "1,5-cyclooctadiene"}, "about": "Each species is calculated as one uncharged molecule in vacuum, in its lowest form found, whatever its form in a real solid, liquid or vapour. Molecules are chosen to fill series, and some have never been made.", "series": ["Loss of cod from M(acac)(cod) as a neutral molecule, in the gas", "Loss of L from Rh(acac)L as a neutral molecule, in the gas", "Loss of cod from Rh(cod)Z as a neutral molecule, in the gas"], "method": {"program": "The DFT code, in Gaussian basis sets, with all electrons and scalar relativity (X2C).", "structures": "Shapes, conformers and spins were searched with the learned potential OrbMol-v2. The lowest few of each spin were then relaxed in PBE0-D3(BJ), which also gave the harmonic vibrations. That used x2c-TZVPPall on C and H, and the energies' basis on other atoms.", "energies": "Single points on those structures, each with a search for lower electronic states, in x2c-TZVPPall (quadruple zeta from K on) with added diffuse functions, and with no counterpoise correction. Open shells are unrestricted, and so is a singlet where that lowers it. Each species has the spin that is lowest in ωB97M-V, which is the main method. ωB97M(2) is a double hybrid. Its second-order term can fail badly for a partly filled d shell, above all in the first row.", "CCSD(T)": "On restricted Hartree–Fock orbitals, in x2c-TZVPPall, plus MP2's change on going to x2c-QZVPPall with added diffuse functions. Hf to Hg instead have cc-pwCVTZ-PP and cc-pwCVQZ-PP, with core potentials. The valence is correlated, with any shells just under it, and the rest is frozen. It isn't extrapolated to a complete basis.", "thermal_terms": "An ideal gas at 1 bar, of rigid rotors with PBE0-D3(BJ)'s unscaled harmonic vibrations. The entropy of modes under about 100 cm⁻¹ is damped by Grimme's formula. Only one conformer counts, so entropies and free energies of floppy molecules are rough. All the methods share these terms, and the spin–orbit shift.", "charges_and_bond_orders": "Intrinsic charges and spin populations come from the DFT code's own form of intrinsic atomic orbitals, and bond orders are Wiberg–Mayer indices in similar orbitals.", "spin_orbit_coupling": "Its shift is that of self-consistent two-component PBE0, in a triple-zeta basis with spin–orbit core potentials on heavy atoms. A light degenerate radical has its first-order lowering instead, and a free F, Cl or Br atom has its hydride's shift plus that lowering (an atom's from the DFT code's built-in PBE atom)."}, "check_against_measurements": "This reaction counts as unchecked, as the check had too few cases like it. On 25 measured binding enthalpies of neutral ligands (mostly CO on transition metals, and amines and ethers on group 13), ωB97M-V is off by a mean of 13 kJ/mol (12%), and misses the marks that were set beforehand.", "check_of_the_search": "Of 139 random reactions that were searched again, with 2.5 times the effort and other random starts, 0 of 263 species and 2 of 32 saddles came out over 4 kJ/mol lower. The largest fall in a barrier was 41 kJ/mol (13%). The reaction enthalpies moved by a mean of 0.1 kJ/mol (0.04%). That leaves out 1 whose repeat hadn't ended.", "doubts": ["Some of these results are doubtful; see the notes after them."], "products_less_reactants": {"enthalpy_at_298_K_kJ_per_mol": {"ωB97M-V": 349.4, "PBE0-D3(BJ)": 370.4, "r²SCAN-D4": 398.7, "ωB97M(2)": 401.9, "CCSD(T)": 398.3}, "agreement": "The 5 values agree on its sign. They span 53 kJ/mol, or 15% of ωB97M-V's.", "its_parts_kJ_per_mol": {"ωB97M-V electronic energy": 358.7, "spin–orbit shift": -3.0, "PBE0-D3(BJ) zero-point energy": -8.9, "heating to 298 K": 2.6}, "PBE0-D3(BJ)_entropy_at_298_K_J_per_mol_K": 214, "ωB97M-V_Gibbs_energy_at_1_bar_kJ_per_mol": {"298 K": 286, "500 K": 241, "700 K": 198}, "D3(BJ)_dispersion's_part_of_PBE0's_value_kJ_per_mol": 22.7}, "the_broken_bond_in_PBE0-D3(BJ)": {"ligand": "cod", "binds": "by 4 of its 4 possible donor atoms", "distances_Å": {"Rh–C": [2.087, 2.087, 2.103, 2.103]}, "sum_of_those_bonds'_orders": 2.07, "ligand's_intrinsic_charge_e": -0.15, "ligand's_Bader_charge_e": -0.06, "electronic_energy_to_part_the_unrelaxed_fragments_kJ_per_mol": 483, "their_relaxation_afterwards_kJ_per_mol": {"the rest": -12, "the ligand": -89}}, "ceilings_on_the_rate": {"method": "A rough ceiling, as no path was searched: the equilibrium constant, times the rate at which the two products would rejoin if every collision of hard spheres 5 Å across did so, and at most kT/h. A barrier to rejoining, a change of spin or the need to line up makes the real rate lower, perhaps by powers of ten. It's the forward rate alone, in the high-pressure limit, so a small molecule at a reactor's pressure can be far slower, and a surface far faster. The rates aren't checked against measurements, and an error of 10 kJ/mol changes one 8-fold at 300 °C. The methods share their entropies, whose error can be tenfold too, and isn't in the spread.", "200 °C": {"log10_of_the_rate_per_s": {"ωB97M-V": -17.6, "PBE0-D3(BJ)": -19.9, "r²SCAN-D4": -23.1, "ωB97M(2)": -23.4, "CCSD(T)": -23.0}, "spread_across_methods_in_powers_of_ten": 5.8, "in_ωB97M-V": {"set_by": "the products' parting", "ΔH_kJ_per_mol": 348, "log10_of_the_prefactor_of_exp(−ΔH/RT)_per_s": 20.8}}, "300 °C": {"log10_of_the_rate_per_s": {"ωB97M-V": -10.9, "PBE0-D3(BJ)": -12.8, "r²SCAN-D4": -15.4, "ωB97M(2)": -15.7, "CCSD(T)": -15.4}, "spread_across_methods_in_powers_of_ten": 4.8, "in_ωB97M-V": {"set_by": "the products' parting", "ΔH_kJ_per_mol": 346, "log10_of_the_prefactor_of_exp(−ΔH/RT)_per_s": 20.7}}, "400 °C": {"log10_of_the_rate_per_s": {"ωB97M-V": -6.2, "PBE0-D3(BJ)": -7.8, "r²SCAN-D4": -10.0, "ωB97M(2)": -10.3, "CCSD(T)": -10.0}, "spread_across_methods_in_powers_of_ten": 4.1, "in_ωB97M-V": {"set_by": "the products' parting", "ΔH_kJ_per_mol": 345, "log10_of_the_prefactor_of_exp(−ΔH/RT)_per_s": 20.6}}}, "species": [{"species": "Rh(acac)(cod)", "name": "(acetylacetonato)(1,5-cyclooctadiene)rhodium", "formula": "C13H19O2Rh", "spin": "singlet", "spins_tried": ["singlet", "triplet"], "starts_relaxed": {"by the learned potential": 54, "by DFT, until clearly higher": 2}, "in_PBE0-D3(BJ)": {"bonds_to_the_centre": [{"ligand": "acac", "count": 1, "binds": "by 2 of its 2 possible donor atoms", "distances_Å": {"Rh–O": [2.04, 2.04]}, "sum_of_those_bonds'_orders": 0.68, "ligand's_intrinsic_charge_e": -0.52}, {"ligand": "cod", "count": 1, "binds": "by 4 of its 4 possible donor atoms", "distances_Å": {"Rh–C": [2.087, 2.087, 2.103, 2.103]}, "sum_of_those_bonds'_orders": 2.07, "ligand's_intrinsic_charge_e": -0.15}], "angles_degrees": {"O–Rh–O": [91], "O–Rh–cod": [134]}, "centre's_charge_e": {"intrinsic": 0.67, "Bader": 0.69}, "dipole_moment_D": 0.66, "highest_filled_level_eV": -5.79, "orbital_gap_eV": 4.77, "zero_point_energy_kJ_per_mol": 779.6, "entropy_at_298_K_J_per_mol_K": 527, "strongest_harmonic_infrared_bands_[cm⁻¹,km/mol]": [[1449, 136], [1506, 83], [1574, 352], [1645, 611], [3017, 99]], "atoms_Å": "Rh 0.000 0.000 0.000; C 3.220 -1.672 -2.330; C 2.479 -1.123 -1.146; O 1.283 -0.783 -1.380; C 3.141 -1.035 0.082; C 2.604 -0.551 1.278; C 3.471 -0.529 2.504; O 1.431 -0.110 1.450; H 2.703 -2.563 -2.693; H 4.252 -1.926 -2.097; H 3.199 -0.938 -3.137; H 4.167 -1.373 0.108; H 4.457 -0.952 2.326; H 2.975 -1.084 3.303; H 3.577 0.502 2.847; C -2.033 2.227 0.301; C -1.660 2.154 -1.182; C -1.109 0.808 -1.573; C -1.660 -0.428 -1.219; C -2.942 -0.585 -0.430; C -2.669 -0.726 1.069; C -1.445 0.034 1.506; C -1.135 1.350 1.146; H -1.957 3.260 0.645; H -3.075 1.938 0.452; H -0.885 2.896 -1.391; H -2.517 2.422 -1.814; H -0.441 0.817 -2.429; H -1.367 -1.282 -1.824; H -3.599 0.264 -0.626; H -3.479 -1.467 -0.787; H -2.498 -1.780 1.302; H -3.545 -0.423 1.656; H -0.954 -0.357 2.393; H -0.420 1.871 1.777"}}, {"species": "Rh(acac)", "name": "(acetylacetonato)rhodium", "formula": "C5H7O2Rh", "spin": "singlet", "⟨S²⟩_in_ωB97M-V": 0.205, "spins_tried": ["singlet", "triplet", "quintet"], "electronic_energies_of_other_low_spins_over_this_one_kJ_per_mol": {"triplet": {"ωB97M-V": 5.8, "PBE0-D3(BJ)": 5.3, "r²SCAN-D4": 14.2, "ωB97M(2)": 17.9}}, "starts_relaxed": {"by the learned potential": 58, "by DFT, until clearly higher": 3}, "in_PBE0-D3(BJ)": {"bonds_to_the_centre": [{"ligand": "acac", "count": 1, "binds": "by 2 of its 2 possible donor atoms", "distances_Å": {"Rh–O": [1.939, 1.939]}, "sum_of_those_bonds'_orders": 1.17, "ligand's_intrinsic_charge_e": -0.42}], "angles_degrees": {"O–Rh–O": [99]}, "centre's_charge_e": {"intrinsic": 0.42, "Bader": 0.56}, "centre's_intrinsic_spin_population": 0.0, "dipole_moment_D": 1.09, "highest_filled_level_eV": -5.33, "orbital_gap_eV": 3.78, "zero_point_energy_kJ_per_mol": 296.0, "entropy_at_298_K_J_per_mol_K": 392, "strongest_harmonic_infrared_bands_[cm⁻¹,km/mol]": [[626, 41], [1445, 157], [1469, 73], [1562, 301], [1592, 181]], "atoms_Å": "Rh 0.000 0.000 0.000; C -3.262 1.491 -2.157; C -2.381 1.112 -1.005; O -1.283 0.565 -1.340; C -2.804 1.373 0.302; C -2.122 1.093 1.490; C -2.747 1.453 2.804; O -0.980 0.542 1.583; H -4.192 1.948 -1.828; H -3.487 0.603 -2.751; H -2.730 2.189 -2.807; H -3.771 1.845 0.406; H -2.853 0.554 3.414; H -3.722 1.919 2.679; H -2.089 2.136 3.345"}}, {"species": "cod", "name": "1,5-cyclooctadiene", "formula": "C8H12", "smiles": "C1=C\\CC/C=C\\CC/1", "spin": "singlet"}], "notes_on_the_results": {"doubts": ["ωB97M-V's reaction energy is 49 kJ/mol below CCSD(T)'s 408 (both electronic), so the main value is unsure.", "In ωB97M-V, Rh(acac) is a mixture of spins (⟨S²⟩ is 0.20, against 0.00 for a pure singlet), and its energy isn't corrected for that.", "In ωB97M-V the triplet of Rh(acac) is only 6 kJ/mol higher, which is too little to be sure of its spin."]}, "run_times": ["search over shapes, conformers and spins, with the learned potential OrbMol-v2, 3 runs (15 to 35 atoms): 30 to 341 s each on 4 vCPUs (AMD EPYC).", "PBE0-D3(BJ) relaxations and vibrations, in the DFT code (35 atoms): 550 s on 16 vCPUs (AMD EPYC).", "single points in four functionals, with PBE0's charges and bond orders, in the DFT code (35 atoms): 467 s on 16 vCPUs (AMD EPYC).", "PBE0-D3(BJ) relaxations and vibrations, in the DFT code, 2 runs (15 to 20 atoms): 44 to 848 s each on 8 vCPUs (AMD EPYC).", "single points in four functionals, with PBE0's charges and bond orders, in the DFT code, 3 runs (15 to 20 atoms): 51 to 363 s each on 8 vCPUs (AMD EPYC).", "PBE0 single points without and with spin–orbit coupling, in the DFT code (35 atoms): 34 s on 16 vCPUs (AMD EPYC).", "CCSD(T) in a triple-zeta basis, and MP2 in a quadruple-zeta one, in the DFT code (35 atoms): 131 s on one H200.", "PBE0 single points without and with spin–orbit coupling, in the DFT code (15 atoms): 211 s on 4 vCPUs (AMD EPYC).", "CCSD(T) in a triple-zeta basis, and MP2 in a quadruple-zeta one, in the DFT code, 2 runs (15 to 20 atoms): 336 to 481 s each on 16 vCPUs (AMD EPYC).", "PBE0 single points without and with spin–orbit coupling, in the DFT code (20 atoms): 7 s on 8 vCPUs (AMD EPYC).", "PBE0-D3(BJ) single points of the two unrelaxed fragments, in the DFT code (15 atoms): 40 s on 16 vCPUs (AMD EPYC)."]}